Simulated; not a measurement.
{"formula": "LaMg2In", "space_group": "P4/mmm", "property": "relaxed structure and formation energy", "method": {"name": "r²SCAN", "program": "dft", "known_error": "On alloys and other crystals with few anions or none in our tests, it missed measured formation enthalpies by 0.05 eV per atom and volumes by 1.5% on average. Its competing phases and elements may have used any of our builds. Put on one zero, their energies agreed within 0.13 meV per atom in nine of ten, but about one magnetic run in fifty ended in another state."}, "notes": ["A learned potential took the relaxation's first steps, and DFT finished it. No distortion of lower symmetry was looked for, except any that an order of spins or orbitals brings, so the crystal may be unstable against one.", "The hull is built from a list of measured and predicted phases of these elements, in the same method. Most of those were relaxed by a learned potential and then loosely by DFT, which in a few left the potential's cell as it was.", "The states at the Fermi level are averaged over about 0.1 eV.", "The formation energy is relative to double hcp La, hcp Mg and tetragonal In.", "Our list of phases has no other structure of this formula, so none was compared."], "values": {"formation_energy_eV_per_atom": -0.306, "energy_above_hull_meV_per_atom": 104, "cohesive_energy_eV_per_atom": 2.74, "band_gap_eV": 0.0, "states_at_fermi_level_per_eV_per_atom": 0.6, "unenhanced_sommerfeld_coefficient_mJ_per_K2_per_mol_of_atoms": 1.41, "density_g_per_cm3": 4.59, "volume_Å3_per_atom": 27.37, "magnetic_order": "none", "dimensions_of_bonding": 3, "is_polar": false, "nearest_neighbours_Å": {"La–In": 3.33, "Mg–Mg": 3.33}, "neighbours": {"La": "4 In at 3.33 Å and 8 Mg at 3.41 Å [cuboctahedron]", "Mg": "4 Mg at 3.33 Å, 4 La at 3.41 Å and 4 In at 3.41 Å [cuboctahedron]", "In": "4 La at 3.33 Å and 8 Mg at 3.41 Å [cuboctahedron]"}, "lowest_mixture_of_other_formulas": [{"formula": "LaMgIn", "space_group": "P-62m", "share_of_atoms": 0.397, "formation_energy_eV_per_atom": -0.542, "structure_is_by_analogy": true}, {"formula": "La3Mg4In4", "space_group": "Immm", "share_of_atoms": 0.324, "formation_energy_eV_per_atom": -0.523, "structure_is_from": "Alexandria"}, {"formula": "La2Mg17", "space_group": "P6_3/mmc", "share_of_atoms": 0.279, "formation_energy_eV_per_atom": -0.093, "structure_is_from": "the Materials Project"}], "energy_above_that_mixture_meV_per_atom": 104}, "structure": {"cell": {"a": 4.706, "c": 4.943}, "sites": [["La", "1a", 0, 0, 0], ["Mg", "2e", 0, 0.5, 0.5], ["In", "1c", 0.5, 0.5, 0]], "relaxed_in": "r²SCAN", "before_relaxation": {"source": "a calculated one from the Alexandria database", "space_group": "P4/mmm", "cell": {"a": 4.698, "c": 4.96}, "sites": [["La", "1a", 0, 0, 0], ["Mg", "2e", 0, 0.5, 0.5], ["In", "1c", 0.5, 0.5, 0]]}}, "notes_on_the_results": {"notes": ["No lower state came from starting with parallel or opposed spins."]}, "run_times": {"relaxation_and_ground_state": ["The learned potential PET-MAD, first guess at the structure, which DFT may not use (4 atoms): 10 s on 4 vCPUs (AMD EPYC).", "r²SCAN single point, 8 runs: from 6 s (4 atoms, 288 k-points, light settings) to 19 s (8 atoms, 144 k-points, spin-polarised, light settings) on 4 vCPUs (Intel Xeon), summing to 92 s.", "r²SCAN relaxation (4 atoms, 320 k-points, 4 steps): 13 s on 4 vCPUs (Intel Xeon).", "r²SCAN relaxation (4 atoms, 1,936 k-points, 5 steps): 10 s on 16 vCPUs (Intel Xeon).", "r²SCAN single point with band energies (4 atoms, 392 k-points, bands at 193 k-points): 10 s on 4 vCPUs (Intel Xeon).", "Together these used 11 vCPU-minutes."]}}